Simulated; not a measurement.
{"formula": "Zn3InAlO6", "space_group": "R3m", "property": "infrared spectrum", "method": {"name": "r²SCAN, from the harmonic vibrations at Γ and the Born charges", "program": "dft", "known_error": "In our tests of r²SCAN on 200 measured infrared and Raman lines of 41 crystals, half of the frequencies were within 1.6% and nine in ten within 7%, soft ones worst, but no intensity was compared with a measurement."}, "notes": ["By symmetry, the optical modes are 10A1 + 10E, seen in both Raman and infrared spectra.", "Only a few kinds of bond are examined in naming a mode's motion, so it may also stretch others.", "The lines are at their harmonic, transverse frequencies. Stability away from Γ wasn't calculated. Intensities are areas, averaged over directions and for a mole of the formula as it's written. A relative one has the largest as 100. Brackets give the direction of the field that is absorbed. Only the main shares of the kinetic energy are given.", "The remaining notes are on the crystal's structure and ground state.", "The gap of an oxide of Zn, Cd, In or tetravalent Sn in r²SCAN is often half the real one."], "caution": "Some of these results are doubtful; see the notes after them.", "values": {"infrared_active_lines": 20, "strongest_line_cm-1": 452, "its_intensity_km_per_mol": 1620, "total_intensity_km_per_mol": 6530, "highest_polar_longitudinal_frequency_cm-1": 743, "lines": [{"frequency_cm-1": 55, "symmetry": "E (⊥ c)", "relative_intensity": 0, "raman_active": true, "kinetic_energy": "In 46%, Zn 28%, O 20%"}, {"frequency_cm-1": 69, "symmetry": "E (⊥ c)", "relative_intensity": 0, "raman_active": true, "kinetic_energy": "Zn 75%, O 16%"}, {"frequency_cm-1": 106, "symmetry": "E (⊥ c)", "relative_intensity": 0, "raman_active": true, "kinetic_energy": "Zn 88%"}, {"frequency_cm-1": 149, "symmetry": "A1 (∥ c)", "relative_intensity": 2, "raman_active": true, "kinetic_energy": "In 38%, Zn 31%, O 23%"}, {"frequency_cm-1": 173, "symmetry": "A1 (∥ c)", "relative_intensity": 1, "raman_active": true, "kinetic_energy": "Zn 74%, O 20%"}, {"frequency_cm-1": 206, "symmetry": "E (⊥ c)", "relative_intensity": 2, "raman_active": true, "kinetic_energy": "Al 50%, Zn 27%, O 23%"}, {"frequency_cm-1": 255, "symmetry": "A1 (∥ c)", "relative_intensity": 2, "raman_active": true, "kinetic_energy": "Zn 70%, In 28%"}, {"frequency_cm-1": 271, "symmetry": "A1 (∥ c)", "relative_intensity": 17, "raman_active": true, "kinetic_energy": "Zn 57%, O 30%"}, {"frequency_cm-1": 346, "symmetry": "E (⊥ c)", "relative_intensity": 0, "raman_active": true, "kinetic_energy": "O 99%"}, {"frequency_cm-1": 359, "symmetry": "E (⊥ c)", "relative_intensity": 98, "raman_active": true, "kinetic_energy": "O 80%, In 19%"}, {"frequency_cm-1": 402, "symmetry": "E (⊥ c)", "relative_intensity": 35, "raman_active": true, "kinetic_energy": "O 84%, Zn 16%", "motion": "stretches Zn–O"}, {"frequency_cm-1": 441, "symmetry": "E (⊥ c)", "relative_intensity": 4, "raman_active": true, "kinetic_energy": "O 89%", "motion": "stretches Zn–O"}, {"frequency_cm-1": 450, "symmetry": "E (⊥ c)", "relative_intensity": 73, "raman_active": true, "kinetic_energy": "O 83%", "motion": "stretches Zn–O"}, {"frequency_cm-1": 452, "symmetry": "A1 (∥ c)", "relative_intensity": 100, "raman_active": true, "kinetic_energy": "O 70%, Al 22%", "motion": "stretches Zn–O"}, {"frequency_cm-1": 562, "symmetry": "A1 (∥ c)", "relative_intensity": 0, "raman_active": true, "kinetic_energy": "O 94%"}, {"frequency_cm-1": 575, "symmetry": "E (⊥ c)", "relative_intensity": 43, "raman_active": true, "kinetic_energy": "O 72%, Al 28%", "motion": "stretches Al–O"}, {"frequency_cm-1": 590, "symmetry": "A1 (∥ c)", "relative_intensity": 9, "raman_active": true, "kinetic_energy": "O 93%", "motion": "stretches Zn–O"}, {"frequency_cm-1": 603, "symmetry": "A1 (∥ c)", "relative_intensity": 3, "raman_active": true, "kinetic_energy": "O 90%", "motion": "stretches Zn–O and Al–O"}, {"frequency_cm-1": 643, "symmetry": "A1 (∥ c)", "relative_intensity": 0, "raman_active": true, "kinetic_energy": "O 94%", "motion": "stretches Zn–O"}, {"frequency_cm-1": 697, "symmetry": "A1 (∥ c)", "relative_intensity": 13, "raman_active": true, "kinetic_energy": "O 60%, Al 36%", "motion": "stretches Al–O"}]}, "structure": {"cell": {"a": 3.249, "c": 41.285}, "sites": [["Zn", "3a", 0, 0, 0], ["Zn", "3a", 0, 0, 0.1222], ["Zn", "3a", 0, 0, 0.5184], ["In", "3a", 0, 0, 0.2592], ["Al", "3a", 0, 0, 0.3944], ["O", "3a", 0, 0, 0.0612], ["O", "3a", 0, 0, 0.1699], ["O", "3a", 0, 0, 0.349], ["O", "3a", 0, 0, 0.44], ["O", "3a", 0, 0, 0.5659], ["O", "3a", 0, 0, 0.9527]], "relaxed_in": "r²SCAN", "starting_structure": "a calculated one, made by putting other elements into a structure from the Materials Project or the Crystallography Open Database and relaxing it with the learned potential PET-OMat"}, "ground_state": {"method": "r²SCAN", "program": "dft", "energy_above_hull_meV_per_atom": 33, "magnetic_order": "none"}, "notes_on_the_results": {"notes": ["The second strongest line, at 359 cm⁻¹, is 98% as strong as the strongest, so a small error could make them change places.", "The Born charges, as means over directions and each element's atoms, are 2.12 for Zn, 3.06 for In, 2.98 for Al and −2.07 for O. A line's dipole needn't follow from the mean Born charges, since their principal values run from 2.30 to 3.44 for In."]}, "run_times": {"this_property": ["r²SCAN DFPT Γ-point phonons, permittivity and Born charges with their ground state (11 atoms, 169 k-points, further k-points of its own for the field's response): 47 s on 16 vCPUs (AMD EPYC)."]}}